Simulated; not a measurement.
{"formula": "P4ON6", "space_group": "Pnnm", "property": "point defect", "of": {"defect": "interstitial H"}, "method": {"name": "r²SCAN supercell at one k-point, searched from several starting structures in PBEsol, corrected for its size, and set against HSE06's band edges", "program": "VASP 6.6.1, with our DFT code for the band edges and the permittivity, and pydefect 0.10.1 for the correction", "known_error": "Hydrogen's levels were 0.07 eV from measured ones on average in eight semiconductors, though in wide gaps it came out deep where a shallow state is also seen; formation energies were 0.5 eV off for Schottky and Frenkel pairs, nearly all in halides, and a like calculation of neutral oxygen vacancies was 0.8 eV off."}, "notes": ["Charges from +1 to −1 were calculated, in a supercell of 88 atoms whose images lie 11.5 Å apart. There, at one mean-value k-point, away from Γ, VASP relaxed ten defect structures with PBEsol, and then, with r²SCAN, the best at each charge that the defect held. A relaxation stops, often at its first step in the second functional, once it is predicted to gain under 4 meV more in the first or 8 meV in the second, and that gain is counted. One that runs out of steps may have up to 50 meV left. The size correction (after Kumagai and Oba) uses a static permittivity of 6.0 to 7.6 by axis.", "Only its likeliest places were calculated, so a lower one may have been missed. Only the nearest neighbours are listed, so longer bonds may be left out. HSE06 often makes so wide a gap too narrow, by a few tenths of an eV or, in the widest, by over 2 eV, so levels may lie further from one edge or both than is given, and one just inside the true gap may be missed. The edges' error also passes into the formation energies of charged states, and of those with a shallow or localised carrier.", "The remaining notes are on the crystal's structure and ground state.", "The gap in r²SCAN is typically 20 to 30% too narrow, by our tests."], "structure": {"cell": {"a": 6.115, "b": 6.859, "c": 6.839}, "sites": [["P", "4e", 0, 0, 0.1859], ["P", "4g", 0.2057, 0.36, 0], ["O", "2c", 0, 0.5, 0], ["N", "4g", 0.1021, 0.137, 0], ["N", "8h", 0.1754, 0.8795, 0.2986]], "relaxed_in": "r²SCAN", "starting_structure": "a calculated one from the Materials Project"}, "values": {"host_band_gap_eV": 6.02, "stable_charges": [1, -1], "transition_levels": [{"charges": "+1/-1", "above_valence_band_eV": 3.17, "below_conduction_band_eV": 2.85}], "formation_energy_with_fermi_level_at_valence_band_top_eV": {"+1": -1.54, "0": 2.56, "-1": 4.8}, "formation_energy_with_fermi_level_in_mid_gap_eV": 1.47, "growth_for_these_energies": {"favours_the_defect": "most", "chemical_potentials_from_elements_at_0_K_eV": {"H": -0.71}, "in_equilibrium_with": ["H₂ gas at 1000 K and 1 bar"]}}, "ground_state": {"method": "r²SCAN", "program": "our DFT code", "energy_above_hull_meV_per_atom": 0, "magnetic_order": "none"}, "notes_on_the_results": {"notes": ["Aligned by the mean electrostatic potential, HSE06's valence-band top lies 0.65 eV below r²SCAN's, and its conduction-band bottom 0.26 eV above r²SCAN's, whose gap is 5.11 eV with the supercell's settings. Unless it is said below, a deep level stays put while those edges move, so its depth changes by that edge's shift.", "The level (+1/−1) takes more than one electron at once (negative U), and there the charge 0 lies 0.93 eV higher.", "At a charge of +1, it has 1 N at 1.03 Å. At a charge of −1, it has 1 P at 1.41 Å, and one P atom has moved 0.9 Å towards it.", "H₂ is taken as no richer than at 1000 K and 1 bar, and all else is at 0 K. Steam and hydrogen's other gaseous compounds are counted only as solids at 0 K, so in a crystal that hydrogen reduces easily the true formation energy is higher. With the Fermi level less than 1.54 eV above the valence-band top, or less than 1.22 eV below the conduction-band bottom, its energy is below zero, so it would form until it had pushed the Fermi level back."]}, "run_times": {"this_property": ["Our DFT code, r²SCAN single point (22 atoms, 36 k-points): 8 s on 4 vCPUs (AMD EPYC).", "Our DFT code, HSE06 single point with band energies (22 atoms, 3×3×3 k-mesh, bands at 7 k-points): 84 s on 16 vCPUs (AMD EPYC).", "Our DFT code, r²SCAN single point with band energies (22 atoms, 90 k-points, bands at 4 k-points): 13 s on 4 vCPUs (AMD EPYC).", "Our DFT code, r²SCAN DFPT Γ-point phonons, permittivity and Born charges with their ground state (22 atoms, 36 k-points, further k-points of its own for the field's response): 30 s on 16 vCPUs (AMD EPYC).", "pydefect, finite-size charge corrections, 10 runs: 2 s each on 4 vCPUs (AMD EPYC), summing to 20 s.", "Its runs, timed or not, include those on the perfect crystal, and any on an element, but not those behind its hull of competing phases."]}}